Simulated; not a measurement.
{"formula": "NbRh", "space_group": "P4/mmm", "property": "phonon-limited electrical resistivity", "method": {"name": "An attempt at harmonic phonons and their coupling to the electrons by linear response in r²SCAN, without spin–orbit coupling", "program": "dft", "known_error": "In our tests, several metals that have been made had an imaginary phonon in PBEsol, and of the 48 that didn't, three had one in r²SCAN."}, "structure": {"cell": {"a": 2.849, "c": 3.851}, "sites": [["Nb", "1a", 0, 0, 0], ["Rh", "1d", 0.5, 0.5, 0.5]], "relaxed_in": "r²SCAN", "starting_structure": "a measured one from the Crystallography Open Database"}, "values": {"resistivity_300K_microohm_cm": null}, "ground_state": {"method": "r²SCAN", "program": "dft", "energy_above_hull_meV_per_atom": 0, "magnetic_order": "none"}, "notes_on_the_results": {"notes": ["No value is given. In r²SCAN it has an imaginary harmonic phonon, of 6.0i meV at q = (0.25, 0, 0.5) in the reciprocal axes of the cell that is given. The crystal may distort, or be held by its atoms' own motion, or the functional may be wrong. In that phonon, Nb has 68% of the atoms' mean square displacement and Rh 32%. That displacement is 68% in the plane of a and b and 32% along c. Of the mean square motion between Nb and its nearest neighbours (Rh and Nb), 33% is along the bonds and the rest across them. There were 2 runs, in which the phonons' mesh, the k-points and the Fermi surface's mesh stood for supercells of the following widths. At 11, 33 and 89 Å, some phonons came out imaginary between the calculated wavevectors. At 14, 28 and 96 Å, a calculated phonon was imaginary, at 6.0i meV."]}, "run_times": {"this_property": ["r²SCAN single point (2 atoms, 256 k-points): 6 s on 4 vCPUs (Intel Xeon).", "r²SCAN relaxation, 2 runs (2 atoms, 4 steps): 18 s (2,916 k-points) and 29 s (6,760 k-points) on 4 vCPUs (Intel Xeon).", "r²SCAN DFPT electron–phonon coupling with its ground state, Boltzmann resistivity and Eliashberg equations, completed despite an imaginary phonon (2 atoms, 864 k-points, 32-point q-mesh, 16,384-point fine k- and q-mesh): 8.5 min on 16 vCPUs (Intel Xeon).", "r²SCAN DFPT electron–phonon coupling with its ground state, Boltzmann resistivity and Eliashberg equations, stopped early after an imaginary phonon (2 atoms, 512 k-points, 64-point q-mesh): 53 s on 16 vCPUs (Intel Xeon).", "Together these used 2.6 vCPU-hours."]}}